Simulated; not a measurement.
{"formula": "ZrIrP", "space_group": "P2_1/m", "property": "optical response and colour of a metal", "method": {"name": "r²SCAN", "program": "dft", "known_error": "In our tests on 21 metals, its reflectance near 633 nm missed the measured one by 4 percentage points in the median, but by 19 to 28 in copper, TiN and AuAl₂, and in an earlier test by 38 in VN."}, "notes": ["The spectrum is that of independent particles, without local fields or spin–orbit coupling. The free electrons' damping isn't calculated, but taken as 0.1 eV. The transitions between bands are smeared by 0.1 eV, and their lifetimes, which would smooth peaks and dips, are left out.", "A reflectance is a flat surface's at normal incidence, and the colour is that of its mirror reflection in daylight. They and ε are means over polarisations. The film is free-standing and has that mean ε, and the sunlight is AM1.5G. The sphere is far smaller than the wavelength, and a value for a range is a mean over photon energy.", "The lowest plasmon is taken as the first energy at which ε₁ rises through zero with an ε₂ under 2, or under 5 if that zero is sharp. The strongest peak of energy loss can lie far higher. Over 8 eV ε₁ often grazes zero, so the plasmon can be many eV wide, and another zero could have counted. Its energy hasn't been tested against measurement."], "caution": "The crystal's structure or ground state is in some doubt; see the notes after the results.", "values": {"unscreened_plasma_energy_of_free_electrons_eV": 2.23, "least_unscreened_plasma_energy_over_polarisations_eV": 1.53, "polarisation_of_plasmon_and_onset": "in the direction in which the crystal conducts best", "lowest_plasmon_eV": 21.7, "interband_onset_eV": null, "reflectance_percent": {"450 nm": 50, "550 nm": 51, "633 nm": 52, "650 nm": 52}, "permittivity_at_633_nm": {"ε1": 15, "ε2": 24}, "interband_ε2": {"0.5 eV": 32, "0.75 eV": 26, "1 eV": 21, "1.25 eV": 18, "1.5 eV": 18, "2 eV": 24, "3 eV": 18, "5 eV": 12}, "colour_CIELAB": {"L*": 77, "a*": -1, "b*": 2, "C*": 2}, "sunlight_absorbed_by_an_opaque_piece_percent": 49, "daylight_through_a_10_nm_film_percent": 18, "width_of_hyperbolic_range_eV": 0.0, "absorption_of_a_small_sphere_in_water_um2_per_um3": {"400 to 700 nm": 9.6, "700 to 1350 nm": 3.6}, "mean_interband_ε2_from_800_to_2500_nm": 22}, "structure": {"cell": {"a": 6.476, "b": 3.875, "c": 11.076, "beta": 90.44}, "sites": [["Zr", "2e", 0.0255, 0.25, 0.2113], ["Zr", "2e", 0.5287, 0.25, 0.1194], ["Zr", "2e", 0.6529, 0.25, 0.4212], ["Ir", "2e", 0.0172, 0.25, 0.5922], ["Ir", "2e", 0.1475, 0.25, 0.9582], ["Ir", "2e", 0.6338, 0.25, 0.7074], ["P", "2e", 0.2387, 0.25, 0.4171], ["P", "2e", 0.269, 0.25, 0.7505], ["P", "2e", 0.7605, 0.25, 0.9177]], "relaxed_in": "r²SCAN", "starting_structure": "a calculated one from the Alexandria database"}, "ground_state": {"method": "r²SCAN", "program": "dft", "energy_above_hull_meV_per_atom": 20, "magnetic_order": "none"}, "notes_on_the_results": {"notes": ["The free electrons' plasma energy is 2.23 eV (2.9 along b, 2.0 at 7° from c and 1.5 nearly perpendicular to the bc plane). The plasmon is given for light polarised in the direction in which the crystal conducts best. That polarisation's ε₁ first rises through zero at 0.63 eV, but with an ε₂ of 30 that is too damped to count as a plasmon. The lowest zero that is sharp, or has little loss, is the plasmon at 21.70 eV.", "Up to 8 eV, the mean ε₂ of the transitions between bands has a local peak of 24 at 2.0 eV. For light polarised in the direction in which the crystal conducts best, the ε₂ of the transitions between bands is already over 1 at 0.3 eV, the lowest energy that is looked at, so no onset is given. A clear window, in which it stays under 1 just above the plasmon, is looked for only where the plasmon lies under 5 eV.", "At 633 nm, depending on the polarisation, the reflectance runs from 50 to 55%, a contrast of 4 points by the unrounded values.", "The absorption of a small sphere of it in water has no strong, clear peak between 0.5 and 5 eV, but rises to 39 μm² per μm³ by 5 eV. The sphere's plasmon needs ε₁ near −3.5 and a small ε₂.", "From 4.31 eV to 7.12 eV, ε₁ is negative for one polarisation and positive for another, and that is the widest of several such stretches. But to count as hyperbolic it has to be larger in size than ε₂ in both, and no such range is 0.05 eV wide. Within that stretch it comes nearest at 6.48 eV, where ε is −1.2 + 9.1i at 35° from c and 1.4 + 9.7i along b.", "The remaining notes are on the crystal's structure and ground state.", "The crystal lies 20 meV per atom above another structure of this formula, one built by analogy with a form of ZrRhP, in space group Pnma."]}, "run_times": {"this_property": ["r²SCAN single point with independent-particle optics (18 atoms, 210 k-points, 105-point k-mesh for the optics, 248 bands, k·p interpolation between the k-points): 39 s on 16 vCPUs (AMD EPYC)."]}}